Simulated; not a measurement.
{"formula": "Sr3Ca", "space_group": "I4/mmm", "property": "a calculation that gave no result", "of": {"calculation": "magnetocrystalline anisotropy", "settings": {"functional": "r2SCAN", "self-consistent": false}}, "method": {"name": "magnetocrystalline anisotropy, for the crystal as relaxed in r²SCAN", "program": "dft"}, "caution": "The crystal's structure or ground state is in some doubt; see the notes after the results.", "structure": {"cell": {"a": 5.973, "c": 11.933}, "sites": [["Sr", "2a", 0, 0, 0], ["Sr", "4d", 0, 0.5, 0.25], ["Ca", "2b", 0, 0, 0.5]], "relaxed_in": "r²SCAN", "starting_structure": "a calculated one from the Alexandria database"}, "ground_state": {"method": "r²SCAN", "program": "dft", "energy_above_hull_meV_per_atom": 23, "magnetic_order": "ferromagnetic", "kind_of_order_is_decided_in_this_method": false}, "notes_on_the_results": {"notes": ["The anisotropy is not settled, since the spins' response to spin–orbit coupling could not be solved.", "The remaining notes are on the crystal's structure and ground state.", "The magnetic order is undecided, since the lowest states are too close to rank with confidence. DFT often gives a metal weak moments that the real one lacks, so this one's may not be real."]}, "run_times": {"this_calculation": ["r²SCAN single point with force-theorem magnetic anisotropy, stopped by an error, 2 runs (4 atoms, 245 k-points, spin-polarised): 21 to 44 s each on 16 vCPUs (Intel Xeon)."]}}